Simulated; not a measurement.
{"material": "amorphous SiO₂/largely crystalline HfO₂ with an oxide layer of 75% Ti and 25% In", "family": "dipole layers between amorphous silica and largely crystalline hafnia", "design": {"dopant": "In", "codopant": "Ti", "share": 75}, "added_cations_1e14_per_cm2": {"In": 1.81, "Ti": 5.44}, "method": "Learned potentials made this structure. NEP89 quenched the two films, and PET-MAD relaxed them, and then, with every mass set to 25 u, melted the middle of the stack at 5000 K, held it at 3200 K for 4.5 ps, cooled it to 1400 K in 9 ps and then to 100 K, and relaxed it. r²SCAN at 500 eV (PAW, Γ point, dipole correction) then relaxed it for up to 12 steps, towards 0.12 eV/Å. Atoms tagged 0 stayed where the potentials put them, and those tagged 2 moved as one body. The undoped stacks' and crystalline oxides' values were calculated beforehand in the DFT code, with the same PAW files. A threshold shift is the vacuum step of a blank, which is the same stack with a layer of HfO₂, less this stack's.", "check_against_measurements": "This method missed its check: for six elements, differences between mean shifts were 0.32 V off, where 0.25 was allowed and predicting no change gives 0.44. That supports a large change's direction, and not its size. The other quantities are unchecked. No measured shift was compared for In. Measured with Ti alone, in other stacks: about +0.25 V for 1 nm of its oxide (Maeng et al., Applied Physics Letters 96, 082905, 2010).", "limits": "There is no silicon channel, gate metal or fixed charge, and the layer was put at the interface by hand. The potentials have no explicit long-range electrostatics. PET-MAD's energies favour large dipoles more than r²SCAN's do, so it probably exaggerates differences between layers. The slab's free faces can set its gap. The melt's height is fixed by an assumed volume for each oxide, which the added thickness mostly repeats.", "note": "This is one small glass. Its step scatters from glass to glass by 0.6 to 1.2 V, depending on the layer, so only the mean of many is a prediction. A state's shares are as the DFT code divides it among the atoms, and another division would give other shares.", "zero_of_the_shifts": "The blank only adds HfO₂ to HfO₂, which should shift nothing, yet its vacuum step lies 0.26 ± 0.05 V from that of the stack with no layer, for an unknown cause. So the zero of these shifts is unsure by about that much, and those from the blank were mostly more negative than the measured ones. This layer's mean shift is negative from the blank and positive from the stack with no layer, so the calculation doesn't show which way it moves a threshold.", "threshold_shift_of_all_cells_V": {"mean": -0.133, "standard_error": 0.06, "cells": 127, "mean_from_the_stack_with_no_layer": 0.128}, "r2SCAN": {"vacuum_step_hafnia_less_silica_eV": -1.256, "slab_gap_eV": 3.439, "highest_filled_state_shares": {"O": 0.95, "Si": 0.0, "Hf": 0.04, "Ti": 0.0, "In": 0.0}, "lowest_empty_state_shares": {"O": 0.21, "Si": 0.01, "Hf": 0.03, "Ti": 0.75, "In": 0.0}, "threshold_shift_V": 0.085, "largest_force_left_eV_per_angstrom": 0.247, "dopants": {"In": {"effective_coordination_number": 4.91, "oxygen_bond_angstrom": 2.135, "share_of_its_oxygens_on_Si": 0.0, "share_of_its_oxygens_on_Hf": 1.0}, "Ti": {"effective_coordination_number": 4.3, "oxygen_bond_angstrom": 1.872, "share_of_its_oxygens_on_Si": 0.31, "share_of_its_oxygens_on_Hf": 0.73}}, "Si_O_Si_bridges": 42, "oxygens_on_one_Si": 12, "O_O_bonds": 0}, "structure_from_the_learned_potentials": {"cell_angstrom": [10.5, 10.5, 29.0], "elements": "O O O O O Si Si O O O O O O O Si O O Si O O O Si Si Si Si O O Si O O O Si O Si O O O O O O O Si O O O Si O Si O O Si Si O O Si O Si O O Si Si O O O Si O Si O O Si O Si Hf Hf Hf Hf Hf O O O O Hf O O Hf O Hf Hf Hf O O O O Hf O Hf O O O O O O O O O O O O O O O Hf Hf O Hf O Hf O O O Hf O Hf O O O O Hf O Hf O Hf Hf Hf O O O O O O O O O Hf O O O O Ti O Ti In O Ti O O O O O O In O O O Ti Ti Ti", "tags": "11101111001111100001111010001011000001101101100001000001001011000110000121212121212221212211122211122221221121121221221211112211111121221221221111111111111111111111111", "positions_angstrom": [[0.454, 8.174, 12.797], [2.157, 8.178, 10.795], [2.189, 4.492, 10.166], [6.349, 4.383, 5.901], [7.042, 8.8, 9.647], [4.183, 5.848, 13.57], [1.811, 5.0, 11.667], [5.714, 5.431, 13.263], [3.03, 7.819, 6.254], [0.044, 4.913, 8.632], [9.952, 0.156, 10.274], [4.67, 0.397, 11.839], [8.062, 1.549, 11.556], [7.875, 4.163, 12.067], [1.246, 8.947, 13.973], [4.617, 9.996, 6.422], [5.6, 1.878, 5.908], [1.66, 4.864, 8.688], [2.139, 3.711, 7.656], [3.166, 5.574, 12.338], [5.898, 4.011, 16.64], [7.888, 3.016, 10.939], [2.485, 9.155, 9.524], [7.954, 4.515, 6.166], [6.531, 7.677, 10.798], [3.749, 8.804, 8.603], [10.024, 2.492, 7.587], [2.183, 3.877, 6.035], [6.599, 3.011, 9.991], [4.959, 3.397, 7.981], [8.918, 10.203, 12.982], [1.358, 2.34, 12.925], [3.728, 3.622, 5.605], [8.817, 10.15, 6.302], [9.662, 0.844, 5.57], [1.021, 2.878, 5.44], [1.15, 9.013, 8.6], [2.455, 0.012, 16.701], [6.318, 6.562, 9.573], [2.187, 6.271, 8.093], [1.719, 1.944, 14.486], [3.528, 1.174, 11.028], [5.723, 0.973, 8.38], [10.014, 8.198, 10.164], [2.643, 0.137, 10.135], [6.803, 7.678, 8.453], [1.872, 5.429, 5.626], [10.202, 9.527, 9.084], [5.679, 7.827, 7.284], [4.115, 7.451, 13.871], [5.149, 3.364, 6.353], [10.038, 2.383, 5.96], [9.385, 9.998, 7.803], [8.171, 4.303, 7.781], [5.798, 0.552, 6.798], [4.126, 2.272, 10.053], [9.48, 3.697, 8.529], [8.848, 3.365, 5.42], [0.094, 1.552, 12.369], [4.233, 8.568, 7.089], [0.626, 7.695, 11.246], [9.199, 3.227, 10.015], [7.244, 10.468, 6.419], [8.555, 5.945, 5.649], [9.135, 7.288, 6.368], [2.661, 2.003, 12.076], [5.408, 2.387, 9.128], [8.223, 7.359, 7.727], [0.26, 7.228, 6.546], [1.817, 6.752, 6.582], [8.934, 8.699, 5.567], [9.401, 0.66, 11.745], [0.809, 1.218, 23.144], [4.165, 8.214, 15.879], [3.403, 2.968, 22.059], [2.149, 6.276, 18.437], [8.652, 6.468, 22.036], [8.112, 8.283, 18.135], [2.287, 4.717, 21.764], [6.188, 9.87, 19.682], [7.532, 4.719, 21.751], [7.344, 2.73, 17.277], [4.774, 2.972, 23.533], [7.216, 9.963, 23.569], [6.068, 1.217, 23.155], [9.079, 9.924, 20.019], [3.404, 6.47, 22.056], [4.218, 9.297, 12.866], [8.65, 9.968, 22.035], [1.96, 2.966, 23.58], [2.786, 2.533, 16.691], [8.504, 5.251, 17.381], [5.576, 6.87, 15.916], [6.069, 4.718, 23.153], [10.018, 2.968, 23.511], [0.813, 4.716, 23.146], [5.238, 8.188, 11.569], [8.9, 6.486, 19.911], [0.78, 4.893, 18.716], [4.813, 1.224, 21.574], [4.814, 8.218, 21.572], [7.217, 6.468, 23.567], [1.959, 6.469, 23.573], [3.46, 9.987, 19.83], [7.533, 8.218, 21.748], [10.06, 1.222, 21.554], [10.159, 10.223, 17.713], [5.129, 1.257, 17.953], [10.061, 8.222, 21.556], [8.988, 2.929, 20.041], [8.579, 5.828, 14.499], [6.07, 8.216, 23.151], [7.092, 10.029, 17.414], [7.217, 2.969, 23.569], [0.812, 8.219, 23.144], [7.274, 1.174, 16.114], [3.402, 9.971, 22.056], [4.773, 9.971, 23.528], [7.94, 9.296, 15.724], [1.958, 9.969, 23.577], [9.473, 4.658, 19.22], [0.705, 7.908, 18.815], [4.785, 8.511, 19.378], [3.91, 2.836, 19.889], [10.019, 6.469, 23.51], [4.773, 6.47, 23.532], [2.314, 9.918, 13.231], [0.595, 2.447, 16.443], [0.182, 7.041, 16.472], [5.847, 1.425, 19.747], [9.379, 2.852, 17.627], [4.876, 4.698, 19.395], [8.65, 2.969, 22.036], [1.011, 8.961, 16.911], [2.285, 1.221, 21.761], [10.061, 4.717, 21.558], [0.137, 9.578, 15.01], [2.288, 8.222, 21.763], [4.811, 4.723, 21.573], [5.782, 6.526, 19.071], [10.017, 9.974, 23.51], [7.532, 1.218, 21.758], [3.389, 6.466, 19.948], [9.765, 1.186, 19.21], [4.484, 9.968, 14.798], [6.45, 3.411, 19.193], [1.041, 1.846, 18.555], [2.101, 8.214, 15.162], [3.278, 1.094, 15.256], [1.139, 3.927, 12.682], [4.168, 3.812, 16.106], [3.02, 1.243, 18.526], [7.582, 7.081, 11.896], [8.922, 0.002, 14.809], [4.513, 2.301, 14.977], [7.679, 1.156, 18.655], [0.648, 6.095, 11.392], [5.356, 9.0, 17.427], [3.582, 4.908, 17.806], [2.972, 7.907, 17.55], [6.944, 6.678, 17.339], [3.64, 5.007, 14.862], [9.766, 1.537, 15.299], [0.389, 4.287, 15.804], [9.5, 8.227, 19.41], [7.488, 5.651, 13.01], [9.743, 5.656, 15.912]]}, "structure_after_r2SCAN": {"cell_angstrom": [10.5, 10.5, 29.0], "elements": "O O O O O Si Si O O O O O O O Si O O Si O O O Si Si Si Si O O Si O O O Si O Si O O O O O O O Si O O O Si O Si O O Si Si O O Si O Si O O Si Si O O O Si O Si O O Si O Si Hf Hf Hf Hf Hf O O O O Hf O O Hf O Hf Hf Hf O O O O Hf O Hf O O O O O O O O O O O O O O O Hf Hf O Hf O Hf O O O Hf O Hf O O O O Hf O Hf O Hf Hf Hf O O O O O O O O O Hf O O O O Ti O Ti In O Ti O O O O O O In O O O Ti Ti Ti", "tags": "11101111001111100001111010001011000001101101100001000001001011000110000121212121212221212211122211122221221121121221221211112211111121221221221111111111111111111111111", "positions_angstrom": [[0.32, 8.077, 12.704], [2.195, 8.468, 10.899], [2.166, 4.301, 10.096], [6.349, 4.383, 5.901], [7.03, 8.785, 9.664], [4.114, 5.58, 13.484], [1.84, 4.887, 11.565], [5.682, 5.298, 13.225], [3.03, 7.819, 6.254], [0.044, 4.913, 8.632], [9.94, 0.109, 10.292], [4.252, 0.193, 11.83], [7.887, 1.429, 11.389], [7.896, 4.033, 12.083], [0.934, 8.775, 14.011], [4.617, 9.996, 6.422], [5.6, 1.878, 5.908], [1.66, 4.864, 8.688], [2.139, 3.711, 7.656], [3.281, 5.261, 12.139], [5.605, 3.622, 16.402], [7.883, 2.955, 10.884], [2.49, 9.288, 9.458], [7.954, 4.515, 6.166], [6.499, 7.638, 10.781], [3.749, 8.804, 8.603], [10.024, 2.492, 7.587], [2.183, 3.877, 6.035], [6.647, 3.096, 9.89], [4.959, 3.397, 7.981], [8.768, 10.077, 12.879], [1.118, 2.352, 12.832], [3.728, 3.622, 5.605], [8.817, 10.15, 6.302], [9.662, 0.844, 5.57], [1.021, 2.878, 5.44], [1.15, 9.013, 8.6], [2.108, -0.33, 16.522], [6.27, 6.554, 9.541], [2.187, 6.271, 8.093], [1.445, 1.9, 14.363], [3.376, 1.204, 10.955], [5.723, 0.973, 8.38], [10.033, 8.159, 10.095], [2.576, 0.347, 9.816], [6.803, 7.678, 8.453], [1.872, 5.429, 5.626], [10.202, 9.527, 9.084], [5.679, 7.827, 7.284], [3.808, 7.167, 13.7], [5.149, 3.364, 6.353], [10.038, 2.383, 5.96], [9.385, 9.998, 7.803], [8.171, 4.303, 7.781], [5.798, 0.552, 6.798], [4.266, 2.284, 10.212], [9.48, 3.697, 8.529], [8.848, 3.365, 5.42], [-0.22, 1.647, 12.345], [4.233, 8.568, 7.089], [0.657, 7.719, 11.172], [9.225, 3.182, 10.011], [7.244, 10.468, 6.419], [8.555, 5.945, 5.649], [9.135, 7.288, 6.368], [2.365, 1.963, 11.91], [5.428, 2.399, 9.134], [8.223, 7.359, 7.727], [0.26, 7.228, 6.546], [1.817, 6.752, 6.582], [8.934, 8.699, 5.567], [9.239, 0.599, 11.703], [0.367, 0.84, 22.929], [3.866, 7.901, 15.722], [2.962, 2.59, 21.844], [1.767, 5.856, 18.14], [8.21, 6.09, 21.821], [7.77, 7.9, 17.913], [1.845, 4.339, 21.549], [5.77, 9.49, 19.479], [7.09, 4.341, 21.536], [7.021, 2.364, 17.128], [4.332, 2.594, 23.318], [6.774, 9.584, 23.354], [5.626, 0.838, 22.94], [8.612, 9.556, 19.832], [2.962, 6.092, 21.842], [3.822, 9.011, 12.694], [8.208, 9.59, 21.82], [1.519, 2.588, 23.366], [2.488, 2.169, 16.547], [8.218, 4.934, 17.204], [5.22, 6.498, 15.734], [5.627, 4.34, 22.938], [9.577, 2.59, 23.296], [0.371, 4.337, 22.931], [5.226, 8.137, 11.594], [8.532, 6.128, 19.702], [0.459, 4.442, 18.566], [4.372, 0.846, 21.359], [4.372, 7.84, 21.358], [6.776, 6.09, 23.352], [1.517, 6.09, 23.358], [3.039, 9.621, 19.62], [7.091, 7.839, 21.534], [9.619, 0.843, 21.34], [9.816, 9.73, 17.702], [4.822, 0.881, 17.74], [9.62, 7.844, 21.341], [8.576, 2.566, 19.838], [8.439, 5.799, 14.439], [5.628, 7.837, 22.936], [6.765, 9.648, 17.258], [6.775, 2.591, 23.354], [0.371, 7.841, 22.929], [7.078, 0.816, 15.928], [2.96, 9.593, 21.841], [4.331, 9.593, 23.313], [7.544, 8.932, 15.528], [1.516, 9.591, 23.362], [9.136, 4.296, 19.066], [0.4, 7.548, 18.747], [4.34, 8.105, 19.145], [3.503, 2.467, 19.673], [9.578, 6.091, 23.296], [4.331, 6.092, 23.318], [1.943, 9.944, 13.472], [0.316, 2.159, 16.343], [0.234, 6.523, 16.532], [5.477, 1.023, 19.56], [9.037, 2.522, 17.46], [4.467, 4.333, 19.195], [8.208, 2.591, 21.821], [0.752, 8.597, 16.88], [1.844, 0.842, 21.546], [9.619, 4.338, 21.343], [-0.278, 9.094, 15.043], [1.846, 7.844, 21.548], [4.37, 4.345, 21.358], [5.394, 6.153, 18.858], [9.575, 9.596, 23.295], [7.09, 0.839, 21.543], [2.975, 6.049, 19.726], [9.391, 0.808, 19.064], [4.176, 9.623, 14.608], [6.052, 3.049, 18.99], [0.672, 1.447, 18.38], [1.82, 7.907, 15.06], [2.877, 0.706, 15.013], [0.997, 3.959, 12.592], [3.883, 3.397, 15.884], [2.684, 0.886, 18.338], [7.57, 7.002, 11.832], [8.568, -0.309, 14.736], [4.172, 1.885, 14.774], [7.327, 0.786, 18.478], [0.895, 6.147, 11.19], [5.039, 8.642, 17.238], [3.24, 4.533, 17.557], [2.728, 7.582, 17.468], [6.603, 6.302, 17.158], [3.458, 4.652, 14.65], [9.617, 1.052, 15.304], [-0.024, 3.944, 15.567], [9.164, 7.892, 19.226], [7.43, 5.56, 12.926], [9.516, 5.379, 15.842]]}, "run_times": ["melt and quench of 2 cells with the learned potential PET-MAD, 64 runs (167 atoms): 2,274 to 6,223 s each on 4 vCPUs (AMD EPYC, Intel Xeon).", "r²SCAN relaxation, 128 runs (167 atoms): 106 to 886 s each on 16 vCPUs (AMD EPYC, Intel Xeon).", "HSE06 single point, 4 runs (167 atoms): 436 to 831 s each on 16 vCPUs (AMD EPYC, Intel Xeon)."]}